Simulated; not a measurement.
{"material": "amorphous Ba₀.₆Ti₀.₄O₁.₄ on GaN", "family": "amorphous insulators on GaN and silicon carbide", "design": {"channel": "GaN", "host": "Ba", "guest": "Ti", "share": 0.4, "nitrogen": 0}, "what": "one periodic stack of amorphous Ba₀.₆Ti₀.₄O₁.₄ and GaN(0001), with two interfaces", "formula": "Ba25Ga120Ti17H18N120O68", "method": "Quenched from the melt with the learned potential PET-MAD, and partly relaxed in r²SCAN with the channel's inner planes held. The barriers use this stack's line-up, HSE06 edges for the channel, and dielectric-dependent PBE0 edges for the vibrating glass. The channel is two mirrored halves, whose backs are capped with hydrogen and face each other across a gap.", "check_against_measurements": {"summary": "Barriers for holes were compared with 18 photoemission values from three groups, mostly of simple oxides on GaN. A change of insulator within one group's values was 0.63 eV off, against 1.03 eV for predicting no change, but among the metal oxides alone it was hardly better than predicting no change. Barriers for electrons failed the same check (1.6 eV off, no better than no change), and oxynitrides, the interface's own dipole and the other properties are unchecked.", "properties": {"barrier for holes": {"bar": "missed, with an error in a change of 0.63 eV, where 0.5 was allowed and predicting no change gives 1.03", "least_change_taken_as_resolved": "0.65 eV"}}, "failed": {"barrier for electrons": "an error in a change of 1.63 eV, against a bar of 0.50 and 1.60 for predicting no change"}}, "known_limit": "Against 12 measured cases on GaN and SiC, ten of this method's conduction edges were within about 0.8 eV, as often high as low. MgO's was about 3 eV too low, and that of an oxide of Al and Ti 1.5 eV too high. So a change in the barrier for electrons between insulators was no better than predicting none.", "caveats": ["By our own rule, a cell is partly crystallised if its cations' strongest Bragg peak is over half a perfect crystal's. Glassy ones have 0.15 to 0.4 of it, and some lie between.", "The hybrid's gaps of these glasses can miss those of real films by about 2 eV either way. Silica's is 9.9 eV against a measured 8.9 (Afanas'ev and Stesmans, 2000), and MgO's barriers on GaN are 2.3 eV for holes and 0.1 for electrons, against a measured 1.2 and 2.8 (Supardan and colleagues, 2019)."], "quench_ps": 13.8, "partly_crystallised": false, "strongest_bragg_peak_of_the_cations": 0.266, "barriers_ev": {"electrons": 1.132, "holes": 1.341}, "r2scan_gap_at_one_k_point_ev": 2.267, "largest_force_left_ev_angstrom": 0.316, "structure_from_learned_potential": {"lattice_angstrom": [[9.567, 5.524, 0.0], [-9.567, 5.524, 0.0], [0.0, 0.0, 50.75]], "sites_fractional": [["Ga", 0.0028, 0.5059, 0.5522], ["Ga", 0.1726, 0.8425, 0.5522], ["Ga", 0.0015, 0.0033, 0.5518], ["Ga", 0.1688, 0.3381, 0.5549], ["Ga", 0.3315, 0.6699, 0.5534], ["Ga", 0.3344, 0.1715, 0.5512], ["Ga", 0.4942, 0.5003, 0.5536], ["Ga", 0.6634, 0.8329, 0.5527], ["Ga", 0.5025, 0.0053, 0.5527], ["Ga", 0.6695, 0.3408, 0.5542], ["Ga", 0.8367, 0.6726, 0.551], ["Ga", 0.8337, 0.1731, 0.5514], ["N", 0.1687, 0.6727, 0.5399], ["N", 0.3368, 0.0054, 0.5394], ["N", 0.1668, 0.1716, 0.5403], ["N", 0.3316, 0.504, 0.5401], ["N", 0.4991, 0.8364, 0.5408], ["N", 0.5029, 0.3396, 0.5403], ["N", 0.6649, 0.6671, 0.5408], ["N", 0.8315, 0.0018, 0.5402], ["N", 0.6675, 0.1734, 0.5401], ["N", 0.834, 0.5029, 0.54], ["N", 0.0038, 0.8395, 0.5393], ["N", 0.0031, 0.3386, 0.5407], ["Ga", 0.1673, 0.6675, 0.5017], ["Ga", 0.3338, 0.0004, 0.5014], ["Ga", 0.1667, 0.1679, 0.5018], ["Ga", 0.3329, 0.5002, 0.502], ["Ga", 0.4995, 0.8335, 0.502], ["Ga", 0.5012, 0.3347, 0.5019], ["Ga", 0.6658, 0.6663, 0.5019], ["Ga", 0.8329, 0.9999, 0.5017], ["Ga", 0.6665, 0.1678, 0.5017], ["Ga", 0.833, 0.4994, 0.5016], ["Ga", 0.001, 0.8344, 0.5012], ["Ga", 0.0013, 0.3343, 0.502], ["N", 0.0, 0.5, 0.4891], ["N", 0.1667, 0.8333, 0.4891], ["N", 0.0, 0.0, 0.4891], ["N", 0.1667, 0.3333, 0.4891], ["N", 0.3333, 0.6667, 0.4891], ["N", 0.3333, 0.1667, 0.4891], ["N", 0.5, 0.5, 0.4891], ["N", 0.6667, 0.8333, 0.4891], ["N", 0.5, 0.0, 0.4891], ["N", 0.6667, 0.3333, 0.4891], ["N", 0.8333, 0.6667, 0.4891], ["N", 0.8333, 0.1667, 0.4891], ["Ga", 0.0, 0.5, 0.4505], ["Ga", 0.1667, 0.8333, 0.4505], ["Ga", 0.0, 0.0, 0.4505], ["Ga", 0.1667, 0.3333, 0.4505], ["Ga", 0.3333, 0.6667, 0.4505], ["Ga", 0.3333, 0.1667, 0.4505], ["Ga", 0.5, 0.5, 0.4505], ["Ga", 0.6667, 0.8333, 0.4505], ["Ga", 0.5, 0.0, 0.4505], ["Ga", 0.6667, 0.3333, 0.4505], ["Ga", 0.8333, 0.6667, 0.4505], ["Ga", 0.8333, 0.1667, 0.4505], ["N", 0.1667, 0.6667, 0.4379], ["N", 0.3333, 1.0, 0.4379], ["N", 0.1667, 0.1667, 0.4379], ["N", 0.3333, 0.5, 0.4379], ["N", 0.5, 0.8333, 0.4379], ["N", 0.5, 0.3333, 0.4379], ["N", 0.6667, 0.6667, 0.4379], ["N", 0.8333, 1.0, 0.4379], ["N", 0.6667, 0.1667, 0.4379], ["N", 0.8333, 0.5, 0.4379], ["N", 0.0, 0.8333, 0.4379], ["N", 1.0, 0.3333, 0.4379], ["Ga", 0.1667, 0.6667, 0.3993], ["Ga", 0.3333, 1.0, 0.3993], ["Ga", 0.1667, 0.1667, 0.3993], ["Ga", 0.3333, 0.5, 0.3993], ["Ga", 0.5, 0.8333, 0.3993], ["Ga", 0.5, 0.3333, 0.3993], ["Ga", 0.6667, 0.6667, 0.3993], ["Ga", 0.8333, 1.0, 0.3993], ["Ga", 0.6667, 0.1667, 0.3993], ["Ga", 0.8333, 0.5, 0.3993], ["Ga", 0.0, 0.8333, 0.3993], ["Ga", 1.0, 0.3333, 0.3993], ["N", 0.0, 0.5, 0.3867], ["N", 0.1667, 0.8333, 0.3867], ["N", 0.0, 0.0, 0.3867], ["N", 0.1667, 0.3333, 0.3867], ["N", 0.3333, 0.6667, 0.3867], ["N", 0.3333, 0.1667, 0.3867], ["N", 0.5, 0.5, 0.3867], ["N", 0.6667, 0.8333, 0.3867], ["N", 0.5, 0.0, 0.3867], ["N", 0.6667, 0.3333, 0.3867], ["N", 0.8333, 0.6667, 0.3867], ["N", 0.8333, 0.1667, 0.3867], ["Ga", 0.0, 0.5, 0.3482], ["Ga", 0.1667, 0.8333, 0.3482], ["Ga", 0.0, 0.0, 0.3482], ["Ga", 0.1667, 0.3333, 0.3482], ["Ga", 0.3333, 0.6667, 0.3482], ["Ga", 0.3333, 0.1667, 0.3482], ["Ga", 0.5, 0.5, 0.3482], ["Ga", 0.6667, 0.8333, 0.3482], ["Ga", 0.5, 0.0, 0.3482], ["Ga", 0.6667, 0.3333, 0.3482], ["Ga", 0.8333, 0.6667, 0.3482], ["Ga", 0.8333, 0.1667, 0.3482], ["N", 0.1667, 0.6667, 0.3355], ["N", 0.3333, 1.0, 0.3355], ["N", 0.1667, 0.1667, 0.3355], ["N", 0.3333, 0.5, 0.3355], ["N", 0.5, 0.8333, 0.3355], ["N", 0.5, 0.3333, 0.3355], ["N", 0.6667, 0.6667, 0.3355], ["N", 0.8333, 1.0, 0.3355], ["N", 0.6667, 0.1667, 0.3355], ["N", 0.8333, 0.5, 0.3355], ["N", 0.0, 0.8333, 0.3355], ["N", 1.0, 0.3333, 0.3355], ["H", 0.3333, 1.0, 0.3154], ["H", 0.1667, 0.1667, 0.3154], ["H", 0.3333, 0.5, 0.3154], ["H", 0.5, 0.8333, 0.3154], ["H", 0.6667, 0.6667, 0.3154], ["H", 0.6667, 0.1667, 0.3154], ["H", 0.8333, 0.5, 0.3154], ["H", 0.0, 0.8333, 0.3154], ["H", 1.0, 0.3333, 0.3154], ["Ga", 0.9737, 0.4804, 0.0008], ["Ga", 0.1679, 0.83, 0.9973], ["Ga", 0.0022, 0.0063, 0.9985], ["Ga", 0.1634, 0.3336, 0.9989], ["Ga", 0.3325, 0.6637, 0.9991], ["Ga", 0.3453, 0.1712, 0.9954], ["Ga", 0.5076, 0.509, 0.9976], ["Ga", 0.664, 0.8403, 0.0076], ["Ga", 0.5148, 0.0011, 0.0019], ["Ga", 0.6841, 0.3485, 0.0014], ["Ga", 0.8381, 0.6789, 0.9998], ["Ga", 0.8106, 0.1542, 0.0002], ["N", 0.1566, 0.6548, 0.0101], ["N", 0.3393, 0.9982, 0.0099], ["N", 0.1743, 0.1702, 0.0105], ["N", 0.3327, 0.4982, 0.0115], ["N", 0.4924, 0.8281, 0.0152], ["N", 0.508, 0.3403, 0.0106], ["N", 0.6691, 0.6743, 0.0135], ["N", 0.8364, 0.0031, 0.0139], ["N", 0.6635, 0.176, 0.0155], ["N", 0.836, 0.5171, 0.0156], ["N", 0.0104, 0.8448, 0.0116], ["N", 0.9895, 0.3221, 0.0118], ["Ga", 0.165, 0.6653, 0.0499], ["Ga", 0.3336, 0.0003, 0.0497], ["Ga", 0.1686, 0.1672, 0.0498], ["Ga", 0.3337, 0.4998, 0.0503], ["Ga", 0.4974, 0.8324, 0.053], ["Ga", 0.5007, 0.3338, 0.0498], ["Ga", 0.6669, 0.6652, 0.0518], ["Ga", 0.8362, 0.0022, 0.0522], ["Ga", 0.6666, 0.1682, 0.0526], ["Ga", 0.8337, 0.502, 0.0526], ["Ga", 0.0018, 0.835, 0.0503], ["Ga", 0.9991, 0.3318, 0.0508], ["N", 0.0, 0.5, 0.0638], ["N", 0.1667, 0.8333, 0.0638], ["N", 0.0, 0.0, 0.0638], ["N", 0.1667, 0.3333, 0.0638], ["N", 0.3333, 0.6667, 0.0638], ["N", 0.3333, 0.1667, 0.0638], ["N", 0.5, 0.5, 0.0638], ["N", 0.6667, 0.8333, 0.0638], ["N", 0.5, 0.0, 0.0638], ["N", 0.6667, 0.3333, 0.0638], ["N", 0.8333, 0.6667, 0.0638], ["N", 0.8333, 0.1667, 0.0638], ["Ga", 0.0, 0.5, 0.1024], ["Ga", 0.1667, 0.8333, 0.1024], ["Ga", 0.0, 0.0, 0.1024], ["Ga", 0.1667, 0.3333, 0.1024], ["Ga", 0.3333, 0.6667, 0.1024], ["Ga", 0.3333, 0.1667, 0.1024], ["Ga", 0.5, 0.5, 0.1024], ["Ga", 0.6667, 0.8333, 0.1024], ["Ga", 0.5, 0.0, 0.1024], ["Ga", 0.6667, 0.3333, 0.1024], ["Ga", 0.8333, 0.6667, 0.1024], ["Ga", 0.8333, 0.1667, 0.1024], ["N", 0.1667, 0.6667, 0.115], ["N", 0.3333, 1.0, 0.115], ["N", 0.1667, 0.1667, 0.115], ["N", 0.3333, 0.5, 0.115], ["N", 0.5, 0.8333, 0.115], ["N", 0.5, 0.3333, 0.115], ["N", 0.6667, 0.6667, 0.115], ["N", 0.8333, 1.0, 0.115], ["N", 0.6667, 0.1667, 0.115], ["N", 0.8333, 0.5, 0.115], ["N", 0.0, 0.8333, 0.115], ["N", 1.0, 0.3333, 0.115], ["Ga", 0.1667, 0.6667, 0.1535], ["Ga", 0.3333, 1.0, 0.1535], ["Ga", 0.1667, 0.1667, 0.1535], ["Ga", 0.3333, 0.5, 0.1535], ["Ga", 0.5, 0.8333, 0.1535], ["Ga", 0.5, 0.3333, 0.1535], ["Ga", 0.6667, 0.6667, 0.1535], ["Ga", 0.8333, 1.0, 0.1535], ["Ga", 0.6667, 0.1667, 0.1535], ["Ga", 0.8333, 0.5, 0.1535], ["Ga", 0.0, 0.8333, 0.1535], ["Ga", 1.0, 0.3333, 0.1535], ["N", 0.0, 0.5, 0.1661], ["N", 0.1667, 0.8333, 0.1661], ["N", 0.0, 0.0, 0.1661], ["N", 0.1667, 0.3333, 0.1661], ["N", 0.3333, 0.6667, 0.1661], ["N", 0.3333, 0.1667, 0.1661], ["N", 0.5, 0.5, 0.1661], ["N", 0.6667, 0.8333, 0.1661], ["N", 0.5, 0.0, 0.1661], ["N", 0.6667, 0.3333, 0.1661], ["N", 0.8333, 0.6667, 0.1661], ["N", 0.8333, 0.1667, 0.1661], ["Ga", 0.0, 0.5, 0.2047], ["Ga", 0.1667, 0.8333, 0.2047], ["Ga", 0.0, 0.0, 0.2047], ["Ga", 0.1667, 0.3333, 0.2047], ["Ga", 0.3333, 0.6667, 0.2047], ["Ga", 0.3333, 0.1667, 0.2047], ["Ga", 0.5, 0.5, 0.2047], ["Ga", 0.6667, 0.8333, 0.2047], ["Ga", 0.5, 0.0, 0.2047], ["Ga", 0.6667, 0.3333, 0.2047], ["Ga", 0.8333, 0.6667, 0.2047], ["Ga", 0.8333, 0.1667, 0.2047], ["N", 0.1667, 0.6667, 0.2173], ["N", 0.3333, 1.0, 0.2173], ["N", 0.1667, 0.1667, 0.2173], ["N", 0.3333, 0.5, 0.2173], ["N", 0.5, 0.8333, 0.2173], ["N", 0.5, 0.3333, 0.2173], ["N", 0.6667, 0.6667, 0.2173], ["N", 0.8333, 1.0, 0.2173], ["N", 0.6667, 0.1667, 0.2173], ["N", 0.8333, 0.5, 0.2173], ["N", 0.0, 0.8333, 0.2173], ["N", 1.0, 0.3333, 0.2173], ["H", 0.3333, 1.0, 0.2374], ["H", 0.1667, 0.1667, 0.2374], ["H", 0.3333, 0.5, 0.2374], ["H", 0.5, 0.8333, 0.2374], ["H", 0.6667, 0.6667, 0.2374], ["H", 0.6667, 0.1667, 0.2374], ["H", 0.8333, 0.5, 0.2374], ["H", 0.0, 0.8333, 0.2374], ["H", 1.0, 0.3333, 0.2374], ["Ba", 0.7546, 0.8264, 0.8156], ["O", 0.4727, 0.5046, 0.5898], ["O", 0.4014, 0.1736, 0.8896], ["O", 0.9883, 0.0107, 0.5884], ["O", 0.8866, 0.7709, 0.9109], ["Ba", 0.482, 0.8754, 0.6296], ["Ba", 0.9071, 0.1165, 0.8795], ["O", 0.967, 0.0298, 0.9631], ["O", 0.2679, 0.8354, 0.8464], ["O", 0.0531, 0.4367, 0.6915], ["O", 0.0343, 0.9204, 0.8639], ["O", 0.0948, 0.8526, 0.7336], ["Ti", 0.8999, 0.7474, 0.8772], ["O", 0.5024, 0.721, 0.8419], ["O", 0.1904, 0.4447, 0.639], ["Ti", 0.0074, 0.1863, 0.943], ["Ti", 0.8294, 0.0086, 0.5996], ["O", 0.4625, 0.6306, 0.6339], ["O", 0.327, 0.0907, 0.7544], ["O", 0.2717, 0.7686, 0.7544], ["O", 0.4443, 0.5589, 0.8893], ["O", 0.506, 0.025, 0.589], ["Ti", 0.2994, 0.7727, 0.9411], ["Ti", 0.5396, 0.0742, 0.7029], ["O", 0.0318, 0.8062, 0.8115], ["Ba", 0.1764, 0.1612, 0.6221], ["O", 0.8637, 0.6884, 0.587], ["Ti", 0.92, 0.8702, 0.7277], ["O", 0.7571, 0.2867, 0.7921], ["O", 0.0061, 0.5318, 0.5884], ["O", 0.6741, 0.844, 0.5897], ["Ba", 0.6175, 0.1616, 0.9404], ["Ti", 0.1516, 0.9029, 0.8377], ["Ba", 0.9059, 0.3596, 0.6257], ["O", 0.0791, 0.5006, 0.8145], ["Ba", 0.3649, 0.3991, 0.9319], ["O", 0.3819, 0.712, 0.9643], ["Ti", 0.7555, 0.1615, 0.815], ["O", 0.2585, 0.0761, 0.8259], ["O", 0.1172, 0.2137, 0.6726], ["Ba", 0.8344, 0.4948, 0.8288], ["O", 0.8555, 0.4929, 0.7244], ["Ba", 0.6536, 0.5143, 0.6929], ["O", 0.136, 0.338, 0.9626], ["O", 0.1866, 0.3539, 0.5908], ["Ba", 0.3738, 0.7563, 0.8026], ["O", 0.5714, 0.5224, 0.738], ["O", 0.9993, 0.0558, 0.7305], ["Ba", 0.999, 0.6471, 0.7673], ["Ba", 0.0688, 0.7213, 0.6841], ["Ba", 0.4524, 0.706, 0.7223], ["O", 0.3464, 0.1755, 0.5873], ["Ba", 0.7487, 0.0357, 0.7546], ["O", 0.9027, 0.8053, 0.6933], ["Ba", 0.9346, 0.5856, 0.9355], ["O", 0.7621, 0.1878, 0.7108], ["O", 0.6276, 0.9869, 0.806], ["O", 0.8583, 0.1787, 0.9266], ["O", 0.6604, 0.338, 0.5913], ["Ba", 0.2, 0.5969, 0.8709], ["O", 0.2228, 0.3313, 0.8033], ["Ba", 0.6754, 0.6209, 0.6196], ["Ti", 0.0863, 0.3396, 0.8194], ["Ba", 0.8351, 0.0221, 0.6832], ["O", 0.6574, 0.0205, 0.9759], ["Ba", 0.5893, 0.304, 0.7582], ["O", 0.1054, 0.1841, 0.915], ["Ti", 0.4968, 0.1763, 0.6025], ["O", 0.3711, 0.1783, 0.9598], ["O", 0.3442, 0.4674, 0.6921], ["O", 0.5664, 0.9628, 0.6799], ["Ti", 0.1831, 0.3998, 0.6739], ["O", 0.867, 0.7976, 0.763], ["O", 0.6999, 0.5575, 0.7882], ["O", 0.183, 0.6391, 0.9192], ["O", 0.4132, 0.928, 0.9221], ["O", 0.7303, 0.6795, 0.8582], ["Ti", 0.5795, 0.7055, 0.8717], ["O", 0.5357, 0.5497, 0.9632], ["Ti", 0.3333, 0.5288, 0.6086], ["O", 0.7225, 0.827, 0.7257], ["Ti", 0.2937, 0.9281, 0.7384], ["O", 0.8332, 0.1666, 0.5879], ["Ba", 0.2039, 0.0131, 0.9232], ["O", 0.1719, 0.8464, 0.5887], ["O", 0.9243, 0.1567, 0.8104], ["Ba", 0.7102, 0.795, 0.9426], ["O", 0.8485, 0.6965, 0.9649], ["O", 0.5739, 0.7351, 0.7748], ["O", 0.3267, 0.9594, 0.702], ["O", 0.1177, 0.3344, 0.8544], ["Ba", 0.2744, 0.1835, 0.7064], ["Ba", 0.1336, 0.0809, 0.7836], ["O", 0.9952, 0.6752, 0.6357], ["Ti", 0.6713, 0.6556, 0.7624], ["O", 0.7432, 0.2113, 0.8483], ["Ba", 0.4898, 0.0214, 0.8714], ["O", 0.4609, 0.151, 0.6357], ["O", 0.9554, 0.6217, 0.8731], ["O", 0.8314, 0.022, 0.6339], ["O", 0.8171, 0.3734, 0.9732], ["O", 0.5386, 0.2433, 0.7043], ["O", 0.1773, 0.8111, 0.9605], ["Ba", 0.3404, 0.2994, 0.8562], ["O", 0.8074, 0.417, 0.6713], ["Ti", 0.0198, 0.6943, 0.6014], ["Ti", 0.8646, 0.375, 0.7007], ["O", 0.5146, 0.0011, 0.7364], ["O", 0.6639, 0.8733, 0.8878], ["O", 0.3294, 0.6667, 0.5903]]}, "structure_after_r2scan": {"lattice_angstrom": [[9.567, 5.524, 0.0], [-9.567, 5.524, 0.0], [0.0, 0.0, 50.75]], "sites_fractional": [["Ga", 0.0022, 0.5037, 0.5522], ["Ga", 0.1717, 0.8392, 0.5531], ["Ga", 0.0032, 0.0025, 0.5512], ["Ga", 0.168, 0.3363, 0.5547], ["Ga", 0.3316, 0.667, 0.5538], ["Ga", 0.3344, 0.1698, 0.5511], ["Ga", 0.495, 0.4982, 0.5523], ["Ga", 0.6648, 0.8338, 0.5534], ["Ga", 0.5023, 0.0068, 0.5547], ["Ga", 0.6692, 0.3401, 0.5523], ["Ga", 0.8367, 0.6714, 0.5521], ["Ga", 0.8343, 0.1723, 0.5513], ["N", 0.1693, 0.6709, 0.5403], ["N", 0.3365, 0.0029, 0.5401], ["N", 0.1682, 0.1713, 0.54], ["N", 0.3317, 0.5026, 0.5399], ["N", 0.4992, 0.8372, 0.5418], ["N", 0.5017, 0.3368, 0.5394], ["N", 0.6661, 0.6677, 0.5411], ["N", 0.8325, 0.0012, 0.54], ["N", 0.6669, 0.1712, 0.5402], ["N", 0.8352, 0.5038, 0.5398], ["N", 0.0036, 0.8368, 0.5396], ["N", 0.0032, 0.3376, 0.5403], ["Ga", 0.1676, 0.6675, 0.5019], ["Ga", 0.3339, 0.9999, 0.5018], ["Ga", 0.167, 0.1681, 0.5017], ["Ga", 0.3325, 0.5002, 0.5019], ["Ga", 0.4995, 0.834, 0.5026], ["Ga", 0.5005, 0.3341, 0.5014], ["Ga", 0.6665, 0.6668, 0.5021], ["Ga", 0.8329, 0.9998, 0.5017], ["Ga", 0.666, 0.1669, 0.5018], ["Ga", 0.8335, 0.5002, 0.5016], ["Ga", 0.0009, 0.8337, 0.5015], ["Ga", 0.0014, 0.3343, 0.5019], ["N", 0.0, 0.5, 0.4891], ["N", 0.1667, 0.8333, 0.4891], ["N", 0.0, 0.0, 0.4891], ["N", 0.1667, 0.3333, 0.4891], ["N", 0.3333, 0.6667, 0.4891], ["N", 0.3333, 0.1667, 0.4891], ["N", 0.5, 0.5, 0.4891], ["N", 0.6667, 0.8333, 0.4891], ["N", 0.5, 0.0, 0.4891], ["N", 0.6667, 0.3333, 0.4891], ["N", 0.8333, 0.6667, 0.4891], ["N", 0.8333, 0.1667, 0.4891], ["Ga", 0.0, 0.5, 0.4505], ["Ga", 0.1667, 0.8333, 0.4505], ["Ga", 0.0, 0.0, 0.4505], ["Ga", 0.1667, 0.3333, 0.4505], ["Ga", 0.3333, 0.6667, 0.4505], ["Ga", 0.3333, 0.1667, 0.4505], ["Ga", 0.5, 0.5, 0.4505], ["Ga", 0.6667, 0.8333, 0.4505], ["Ga", 0.5, 0.0, 0.4505], ["Ga", 0.6667, 0.3333, 0.4505], ["Ga", 0.8333, 0.6667, 0.4505], ["Ga", 0.8333, 0.1667, 0.4505], ["N", 0.1667, 0.6667, 0.4379], ["N", 0.3333, 1.0, 0.4379], ["N", 0.1667, 0.1667, 0.4379], ["N", 0.3333, 0.5, 0.4379], ["N", 0.5, 0.8333, 0.4379], ["N", 0.5, 0.3333, 0.4379], ["N", 0.6667, 0.6667, 0.4379], ["N", 0.8333, 1.0, 0.4379], ["N", 0.6667, 0.1667, 0.4379], ["N", 0.8333, 0.5, 0.4379], ["N", 0.0, 0.8333, 0.4379], ["N", 1.0, 0.3333, 0.4379], ["Ga", 0.1667, 0.6667, 0.3993], ["Ga", 0.3333, 1.0, 0.3993], ["Ga", 0.1667, 0.1667, 0.3993], ["Ga", 0.3333, 0.5, 0.3993], ["Ga", 0.5, 0.8333, 0.3993], ["Ga", 0.5, 0.3333, 0.3993], ["Ga", 0.6667, 0.6667, 0.3993], ["Ga", 0.8333, 1.0, 0.3993], ["Ga", 0.6667, 0.1667, 0.3993], ["Ga", 0.8333, 0.5, 0.3993], ["Ga", 0.0, 0.8333, 0.3993], ["Ga", 1.0, 0.3333, 0.3993], ["N", 0.0, 0.5, 0.3867], ["N", 0.1667, 0.8333, 0.3867], ["N", 0.0, 0.0, 0.3867], ["N", 0.1667, 0.3333, 0.3867], ["N", 0.3333, 0.6667, 0.3867], ["N", 0.3333, 0.1667, 0.3867], ["N", 0.5, 0.5, 0.3867], ["N", 0.6667, 0.8333, 0.3867], ["N", 0.5, 0.0, 0.3867], ["N", 0.6667, 0.3333, 0.3867], ["N", 0.8333, 0.6667, 0.3867], ["N", 0.8333, 0.1667, 0.3867], ["Ga", 0.0, 0.5, 0.3482], ["Ga", 0.1667, 0.8333, 0.3482], ["Ga", 0.0, 0.0, 0.3482], ["Ga", 0.1667, 0.3333, 0.3482], ["Ga", 0.3333, 0.6667, 0.3482], ["Ga", 0.3333, 0.1667, 0.3482], ["Ga", 0.5, 0.5, 0.3482], ["Ga", 0.6667, 0.8333, 0.3482], ["Ga", 0.5, 0.0, 0.3482], ["Ga", 0.6667, 0.3333, 0.3482], ["Ga", 0.8333, 0.6667, 0.3482], ["Ga", 0.8333, 0.1667, 0.3482], ["N", 0.1667, 0.6667, 0.3355], ["N", 0.3333, 1.0, 0.3355], ["N", 0.1667, 0.1667, 0.3355], ["N", 0.3333, 0.5, 0.3355], ["N", 0.5, 0.8333, 0.3355], ["N", 0.5, 0.3333, 0.3355], ["N", 0.6667, 0.6667, 0.3355], ["N", 0.8333, 1.0, 0.3355], ["N", 0.6667, 0.1667, 0.3355], ["N", 0.8333, 0.5, 0.3355], ["N", 0.0, 0.8333, 0.3355], ["N", 1.0, 0.3333, 0.3355], ["H", 0.3333, 1.0, 0.3154], ["H", 0.1667, 0.1667, 0.3154], ["H", 0.3333, 0.5, 0.3154], ["H", 0.5, 0.8333, 0.3154], ["H", 0.6667, 0.6667, 0.3154], ["H", 0.6667, 0.1667, 0.3154], ["H", 0.8333, 0.5, 0.3154], ["H", 0.0, 0.8333, 0.3154], ["H", 1.0, 0.3333, 0.3154], ["Ga", 0.9789, 0.4794, 0.0029], ["Ga", 0.1659, 0.8234, 0.9976], ["Ga", 0.9992, 0.0004, 0.9991], ["Ga", 0.1622, 0.3266, 0.9989], ["Ga", 0.3325, 0.6585, 0.0004], ["Ga", 0.3428, 0.1638, 0.996], ["Ga", 0.5068, 0.505, 0.9974], ["Ga", 0.664, 0.8509, 0.0036], ["Ga", 0.5086, 0.9931, 0.0031], ["Ga", 0.6796, 0.3383, 0.0018], ["Ga", 0.836, 0.6711, 0.9995], ["Ga", 0.8116, 0.1629, 0.9988], ["N", 0.158, 0.6523, 0.011], ["N", 0.3349, 0.992, 0.0105], ["N", 0.1729, 0.164, 0.0106], ["N", 0.3318, 0.4917, 0.0115], ["N", 0.4893, 0.8225, 0.0159], ["N", 0.5064, 0.3356, 0.0107], ["N", 0.6692, 0.6789, 0.0115], ["N", 0.8386, 0.0079, 0.0133], ["N", 0.6583, 0.1668, 0.0158], ["N", 0.8329, 0.5079, 0.0153], ["N", 0.0072, 0.8375, 0.0115], ["N", 0.994, 0.3218, 0.0125], ["Ga", 0.1658, 0.6654, 0.0505], ["Ga", 0.3331, 0.9993, 0.05], ["Ga", 0.1681, 0.1663, 0.0498], ["Ga", 0.3334, 0.4985, 0.0503], ["Ga", 0.4985, 0.8319, 0.0531], ["Ga", 0.5004, 0.3333, 0.0498], ["Ga", 0.6668, 0.6676, 0.0504], ["Ga", 0.8353, 0.0019, 0.0514], ["Ga", 0.6664, 0.1671, 0.0528], ["Ga", 0.833, 0.5014, 0.0526], ["Ga", 0.0014, 0.8342, 0.0502], ["Ga", 0.9996, 0.3309, 0.0511], ["N", 0.0, 0.5, 0.0638], ["N", 0.1667, 0.8333, 0.0638], ["N", 0.0, 0.0, 0.0638], ["N", 0.1667, 0.3333, 0.0638], ["N", 0.3333, 0.6667, 0.0638], ["N", 0.3333, 0.1667, 0.0638], ["N", 0.5, 0.5, 0.0638], ["N", 0.6667, 0.8333, 0.0638], ["N", 0.5, 0.0, 0.0638], ["N", 0.6667, 0.3333, 0.0638], ["N", 0.8333, 0.6667, 0.0638], ["N", 0.8333, 0.1667, 0.0638], ["Ga", 0.0, 0.5, 0.1024], ["Ga", 0.1667, 0.8333, 0.1024], ["Ga", 0.0, 0.0, 0.1024], ["Ga", 0.1667, 0.3333, 0.1024], ["Ga", 0.3333, 0.6667, 0.1024], ["Ga", 0.3333, 0.1667, 0.1024], ["Ga", 0.5, 0.5, 0.1024], ["Ga", 0.6667, 0.8333, 0.1024], ["Ga", 0.5, 0.0, 0.1024], ["Ga", 0.6667, 0.3333, 0.1024], ["Ga", 0.8333, 0.6667, 0.1024], ["Ga", 0.8333, 0.1667, 0.1024], ["N", 0.1667, 0.6667, 0.115], ["N", 0.3333, 1.0, 0.115], ["N", 0.1667, 0.1667, 0.115], ["N", 0.3333, 0.5, 0.115], ["N", 0.5, 0.8333, 0.115], ["N", 0.5, 0.3333, 0.115], ["N", 0.6667, 0.6667, 0.115], ["N", 0.8333, 1.0, 0.115], ["N", 0.6667, 0.1667, 0.115], ["N", 0.8333, 0.5, 0.115], ["N", 0.0, 0.8333, 0.115], ["N", 1.0, 0.3333, 0.115], ["Ga", 0.1667, 0.6667, 0.1535], ["Ga", 0.3333, 1.0, 0.1535], ["Ga", 0.1667, 0.1667, 0.1535], ["Ga", 0.3333, 0.5, 0.1535], ["Ga", 0.5, 0.8333, 0.1535], ["Ga", 0.5, 0.3333, 0.1535], ["Ga", 0.6667, 0.6667, 0.1535], ["Ga", 0.8333, 1.0, 0.1535], ["Ga", 0.6667, 0.1667, 0.1535], ["Ga", 0.8333, 0.5, 0.1535], ["Ga", 0.0, 0.8333, 0.1535], ["Ga", 1.0, 0.3333, 0.1535], ["N", 0.0, 0.5, 0.1661], ["N", 0.1667, 0.8333, 0.1661], ["N", 0.0, 0.0, 0.1661], ["N", 0.1667, 0.3333, 0.1661], ["N", 0.3333, 0.6667, 0.1661], ["N", 0.3333, 0.1667, 0.1661], ["N", 0.5, 0.5, 0.1661], ["N", 0.6667, 0.8333, 0.1661], ["N", 0.5, 0.0, 0.1661], ["N", 0.6667, 0.3333, 0.1661], ["N", 0.8333, 0.6667, 0.1661], ["N", 0.8333, 0.1667, 0.1661], ["Ga", 0.0, 0.5, 0.2047], ["Ga", 0.1667, 0.8333, 0.2047], ["Ga", 0.0, 0.0, 0.2047], ["Ga", 0.1667, 0.3333, 0.2047], ["Ga", 0.3333, 0.6667, 0.2047], ["Ga", 0.3333, 0.1667, 0.2047], ["Ga", 0.5, 0.5, 0.2047], ["Ga", 0.6667, 0.8333, 0.2047], ["Ga", 0.5, 0.0, 0.2047], ["Ga", 0.6667, 0.3333, 0.2047], ["Ga", 0.8333, 0.6667, 0.2047], ["Ga", 0.8333, 0.1667, 0.2047], ["N", 0.1667, 0.6667, 0.2173], ["N", 0.3333, 1.0, 0.2173], ["N", 0.1667, 0.1667, 0.2173], ["N", 0.3333, 0.5, 0.2173], ["N", 0.5, 0.8333, 0.2173], ["N", 0.5, 0.3333, 0.2173], ["N", 0.6667, 0.6667, 0.2173], ["N", 0.8333, 1.0, 0.2173], ["N", 0.6667, 0.1667, 0.2173], ["N", 0.8333, 0.5, 0.2173], ["N", 0.0, 0.8333, 0.2173], ["N", 1.0, 0.3333, 0.2173], ["H", 0.3333, 1.0, 0.2374], ["H", 0.1667, 0.1667, 0.2374], ["H", 0.3333, 0.5, 0.2374], ["H", 0.5, 0.8333, 0.2374], ["H", 0.6667, 0.6667, 0.2374], ["H", 0.6667, 0.1667, 0.2374], ["H", 0.8333, 0.5, 0.2374], ["H", 0.0, 0.8333, 0.2374], ["H", 1.0, 0.3333, 0.2374], ["Ba", 0.7633, 0.7679, 0.8136], ["O", 0.4694, 0.4869, 0.5883], ["O", 0.4094, 0.1466, 0.8938], ["O", 0.9951, 0.0095, 0.5876], ["O", 0.8731, 0.7073, 0.9106], ["Ba", 0.4941, 0.8529, 0.6258], ["Ba", 0.8911, 0.0674, 0.88], ["O", 0.9622, 0.0007, 0.9628], ["O", 0.26, 0.7686, 0.8457], ["O", 0.0683, 0.4051, 0.6919], ["O", 0.044, 0.855, 0.8662], ["O", 0.1045, 0.8019, 0.7373], ["Ti", 0.8982, 0.683, 0.8776], ["O", 0.5225, 0.6745, 0.8409], ["O", 0.2086, 0.4069, 0.6406], ["Ti", 0.0005, 0.1564, 0.9429], ["Ti", 0.8413, 0.0129, 0.5993], ["O", 0.4713, 0.6115, 0.6327], ["O", 0.3417, 0.0268, 0.7569], ["O", 0.276, 0.7057, 0.757], ["O", 0.4422, 0.5065, 0.8877], ["O", 0.5098, 0.0361, 0.5914], ["Ti", 0.2945, 0.7447, 0.942], ["Ti", 0.5179, 0.0031, 0.7011], ["O", 0.0398, 0.781, 0.81], ["Ba", 0.1791, 0.1535, 0.6231], ["O", 0.8585, 0.6793, 0.5885], ["Ti", 0.9131, 0.8277, 0.7299], ["O", 0.7611, 0.2124, 0.7913], ["O", 0.0023, 0.5223, 0.5884], ["O", 0.6779, 0.8523, 0.5902], ["Ba", 0.6015, 0.131, 0.9395], ["Ti", 0.1552, 0.85, 0.8382], ["Ba", 0.9457, 0.3508, 0.6263], ["O", 0.0652, 0.4387, 0.8168], ["Ba", 0.3607, 0.3612, 0.9319], ["O", 0.3832, 0.6942, 0.9655], ["Ti", 0.7485, 0.0886, 0.8154], ["O", 0.2793, 0.028, 0.8313], ["O", 0.124, 0.1781, 0.6754], ["Ba", 0.8114, 0.4101, 0.8312], ["O", 0.866, 0.4475, 0.7253], ["Ba", 0.6019, 0.4075, 0.6884], ["O", 0.1272, 0.3091, 0.9626], ["O", 0.1784, 0.3464, 0.5908], ["Ba", 0.3753, 0.6841, 0.8038], ["O", 0.5702, 0.4467, 0.7373], ["O", 0.0014, 0.0047, 0.7422], ["Ba", 0.0002, 0.5897, 0.7693], ["Ba", 0.0603, 0.674, 0.6861], ["Ba", 0.4608, 0.6481, 0.7269], ["O", 0.3477, 0.1721, 0.5872], ["Ba", 0.7631, 0.0078, 0.7537], ["O", 0.9709, 0.8416, 0.6955], ["Ba", 0.9277, 0.5362, 0.9364], ["O", 0.7728, 0.1524, 0.7119], ["O", 0.6328, 0.9172, 0.8033], ["O", 0.8495, 0.1466, 0.9266], ["O", 0.6568, 0.347, 0.589], ["Ba", 0.1871, 0.5429, 0.8735], ["O", 0.226, 0.2851, 0.808], ["Ba", 0.661, 0.5513, 0.6204], ["Ti", 0.08, 0.2834, 0.8223], ["Ba", 0.841, 0.9916, 0.6816], ["O", 0.6498, 0.9972, 0.9772], ["Ba", 0.601, 0.2314, 0.7551], ["O", 0.0967, 0.1478, 0.9153], ["Ti", 0.504, 0.195, 0.6033], ["O", 0.3681, 0.1558, 0.9605], ["O", 0.3609, 0.4325, 0.6932], ["O", 0.5743, 0.9376, 0.6745], ["Ti", 0.1988, 0.3651, 0.6759], ["O", 0.8425, 0.7013, 0.7597], ["O", 0.6914, 0.465, 0.7903], ["O", 0.178, 0.6033, 0.9212], ["O", 0.4055, 0.8943, 0.9216], ["O", 0.7338, 0.6203, 0.8578], ["Ti", 0.5865, 0.6523, 0.8714], ["O", 0.53, 0.5233, 0.9623], ["Ti", 0.34, 0.5119, 0.6079], ["O", 0.7397, 0.8077, 0.7228], ["Ti", 0.2945, 0.8611, 0.7405], ["O", 0.8388, 0.1676, 0.5876], ["Ba", 0.1955, 0.9789, 0.9241], ["O", 0.1686, 0.8343, 0.5896], ["O", 0.9228, 0.0948, 0.8162], ["Ba", 0.712, 0.7569, 0.9416], ["O", 0.8484, 0.6601, 0.9648], ["O", 0.5639, 0.6456, 0.7754], ["O", 0.3167, 0.8833, 0.702], ["O", 0.1103, 0.2838, 0.8574], ["Ba", 0.232, 0.0832, 0.7084], ["Ba", 0.1606, 0.0411, 0.7861], ["O", 0.9946, 0.6527, 0.6367], ["Ti", 0.6584, 0.5589, 0.7647], ["O", 0.7198, 0.1414, 0.8479], ["Ba", 0.4689, 0.9813, 0.8711], ["O", 0.4853, 0.2414, 0.6358], ["O", 0.9413, 0.5468, 0.8753], ["O", 0.869, 0.0505, 0.6332], ["O", 0.8111, 0.3348, 0.9754], ["O", 0.5111, 0.1663, 0.7035], ["O", 0.1792, 0.7925, 0.9612], ["Ba", 0.3396, 0.2603, 0.8581], ["O", 0.8148, 0.3754, 0.6718], ["Ti", 0.0151, 0.6818, 0.6023], ["Ti", 0.8771, 0.3358, 0.7011], ["O", 0.5169, 0.9322, 0.7341], ["O", 0.669, 0.8155, 0.889], ["O", 0.3326, 0.6535, 0.5907]]}, "definitions": "The barrier for holes is the channel's valence edge less the insulator's, and that for electrons is the insulator's conduction edge less the channel's. By our own rule, the glass's valence edge passes over one filled level for every 20 anions, which in oxides usually puts it 0.2 to 0.7 eV under the highest, and with nitrogen can put it further. Its conduction edge passes over up to as many empty levels that are spread over fewer than ten atoms.", "run_times": ["r²SCAN and HSE06 on the channel's crystal (4 atoms): 11 s on 16 vCPUs (Intel Xeon).", "melt, quench and vibrations of the glass with PET-MAD, 6 runs (96 atoms): 1,860 to 1,978 s each on 4 vCPUs (AMD EPYC).", "r²SCAN relaxation of the glass in the DFT code, 6 runs (96 atoms): 281 to 970 s each on 16 vCPUs (AMD EPYC, Intel Xeon).", "levels of the glass in the DFT code, once with HSE06 and twice with dielectric-dependent PBE0, 6 runs (96 atoms): 340 to 769 s each on 16 vCPUs (AMD EPYC, Intel Xeon).", "melt and quench of the insulator on the channel with PET-MAD, 10 runs (278 atoms): 616 to 1,080 s each on 16 vCPUs (AMD EPYC, Intel Xeon).", "r²SCAN relaxation of the stack in the DFT code, 10 runs (368 atoms): 624 to 1,357 s each on 16 vCPUs (Intel Xeon)."]}